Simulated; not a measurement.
{"formula": "AlP", "space_group": "F-43m", "property": "a dopant's or impurity's charge states, levels and formation energy", "of": {"defect": "S on P's site"}, "series": ["Guests on P's site in AlP (F-43m)", "S on P's site in different crystals"], "results": {"r²SCAN": {"method": {"name": "r²SCAN supercell at one k-point, searched from several starting structures in PBEsol, corrected for its size, and set against HSE06's band edges, with the energies of the states that are stable or nearly so from a larger supercell of 128 atoms", "program": "VASP 6.6.1 for the supercells and the alignment of the band edges, and our DFT code for the host's permittivities, gap in HSE06 and competing phases, with our own scripts for the search, the relaxations and the size correction", "known_error": "As it's run here, 16 levels of single donors were 0.12 eV from measured ones on average, or 39% of their mean depth. It gave no value for 4 more, which may be the harder ones. The tests of the method as it's run here weren't blind: the calculation, and our rules for which values count, were refined after results on those cases had been seen, though nothing was fitted to them. With earlier builds and no larger supercell, a blind test missed our pass mark on 20 donors, whose depths were 0.15 eV from measured ones on average (75% of the mean depth). Formation energies were checked only for 8 interstitial 3d metals in Si, and were 0.43 eV (16%) from measured ones on average, and mostly too low.", "formation_energies": "They are VASP's, all lowered by 0.03 eV, which is our DFT code's difference from it on single points at a charge of +1, each with its own elements. That is because VASP's PAW files here are lighter."}, "values": {"host_band_gap_in_HSE06_eV": 2.28, "stable_charges": [1, 0], "further_charges_may_be_stable": true, "transition_levels": [{"charges": "+1/0", "rests_on": "a hydrogen-like model with r²SCAN's band mass", "above_valence_band_eV": 2.23, "below_conduction_band_eV": 0.05, "kind": "shallow donor"}], "formation_energy_with_fermi_level_at_valence_band_top_eV": {"+1": -1.33, "0": 0.9}, "formation_energy_with_fermi_level_in_mid_gap_eV": -0.19, "growth_for_these_energies": {"favours_the_defect": "most", "chemical_potentials_from_elements_at_0_K_eV": {"S": -2.07, "P": -1.49}, "in_equilibrium_with": ["elemental Al", "solid Al₂S₃ from the Materials Project"]}}, "bader_charges": {"method": "Bader's partition of r²SCAN's density in our DFT code, on VASP's structures and spins, in units of e. They are usually much smaller than formal charges.", "by_the_cell's_charge": {"+1": {"guest": -1.66, "atom_that_it_replaces": -2.21, "nearest_neighbours": [{"element": "Al", "count": 4, "mean_charge": 2.22, "in_the_perfect_crystal": 2.21}]}}}, "second_code": {"method": "Our DFT code repeated the stable states in r²SCAN as single points on VASP's structures and spins, with its own PAW files and its own energies of the elements. It then searched each for a lower electronic state, with the spin free and the atoms held. The structures, the band edges, any change in a larger supercell and any hydrogen-like estimate are taken from the first calculation, so those aren't checked.", "formation_energy_from_the_elements_in_mid_gap": {"VASP_eV": -0.74, "dft_eV": -0.77, "difference_as_percent": -3.9}, "search_by_charge": {"+1": "It found no state more than 0.05 eV lower."}}}, "HSE06": {"method": {"name": "HSE06 supercell at one k-point, with the atoms relaxed from where r²SCAN left them after a search in PBEsol, and corrected for its size, with r²SCAN's changes of energy in a larger supercell of 128 atoms", "program": "Our DFT code, after the semilocal runs in VASP 6.6.1, with our own scripts for the search, the relaxations and the size correction", "known_error": "As it's run here, 19 levels of single donors were 0.10 eV from measured ones on average, or 32% of their mean depth. It gave no value for 1 more, which may be the harder ones. The tests of the method as it's run here weren't blind: the calculation, and our rules for which values count, were refined after results on those cases had been seen, though nothing was fitted to them. With an earlier build of VASP, no larger supercell and the atoms held, a blind test missed our pass mark on 20 donors, whose depths were 0.13 eV from measured ones on average (59% of the mean depth)."}, "values": {"host_band_gap_eV": 2.28, "stable_charges": [1, 0], "further_charges_may_be_stable": true, "transition_levels": [{"charges": "+1/0", "rests_on": "a hydrogen-like model with r²SCAN's band mass", "above_valence_band_eV": 2.23, "below_conduction_band_eV": 0.05, "kind": "shallow donor"}]}}, "DD-RSH-CAM": {"method": {"name": "DD-RSH-CAM supercell at one k-point, with the atoms relaxed from where r²SCAN left them after a search in PBEsol, and corrected for its size, with r²SCAN's changes of energy in a larger supercell of 128 atoms", "program": "Our DFT code, after the semilocal runs in VASP 6.6.1, with our own scripts for the search, the relaxations and the size correction", "known_error": "As it's run here, 20 levels of single donors were 0.15 eV from measured ones on average, or 50% of their mean depth, and mostly too deep. The tests of the method as it's run here weren't blind: the calculation, and our rules for which values count, were refined after results on those cases had been seen, though nothing was fitted to them. With an earlier build of VASP, no larger supercell and the atoms held, a blind test missed our pass mark on 17 donors, whose depths were 0.19 eV from measured ones on average (79% of the mean depth)."}, "values": {"host_band_gap_eV": 2.49, "stable_charges": [1, 0], "further_charges_may_be_stable": true, "transition_levels": [{"charges": "+1/0", "rests_on": "a hydrogen-like model with r²SCAN's band mass", "above_valence_band_eV": 2.44, "below_conduction_band_eV": 0.05, "kind": "shallow donor"}]}}}, "agreement": "The functionals r²SCAN, HSE06 and DD-RSH-CAM agree that this defect can turn positive (a donor level), and that it is stable at a charge of +1 and 0. A level counts here however deep it is, and needn't dope the crystal. Further charges may be stable in each. The one level that can be compared is (+1/0): r²SCAN, HSE06 and DD-RSH-CAM make it shallow by the same hydrogen-like model, and differ by under 1% of the gap. These results aren't independent: the hybrids start from r²SCAN's structures and spins, or from each other's, and try no other charge, and r²SCAN takes HSE06's band edges.", "formation_energy_from_the_elements_in_mid_gap": {"about": "The guest comes from its element at 0 K, and any atom that it replaces returns to its own, so no compound limits their chemical potentials. The Fermi level is in the middle of HSE06's gap, and each method has its own lowest charge there. The elements have r²SCAN's structures and magnetic orders in each method, but for weak moments and moves worth under 0.05 eV, and any change that r²SCAN found in a larger supercell is added in each. Unless it's noted otherwise, the r²SCAN and rev-vdW-DF2 values are VASP's, shifted by our DFT code's difference from it on single points in r²SCAN. The HSE06 value comes from the same code and supercells as its levels, with no dispersion forces. The rev-vdW-DF2 value comes from single points in VASP on r²SCAN's structures and spins, at each charge within 0.5 eV of the lowest in r²SCAN. HSE06's and rev-vdW-DF2's formation energies haven't been checked against measurements.", "r²SCAN": {"program": "VASP, shifted towards our DFT code", "charge": 1, "energy_eV": -0.77}, "HSE06": {"program": "our DFT code", "charge": 1, "energy_eV": -0.7, "by_charge_with_fermi_level_at_valence_band_top_eV": {"+1": -1.84}}, "rev-vdW-DF2": {"program": "VASP, shifted towards our DFT code", "charge": 1, "energy_eV": -0.76}, "agreement": {"on_the_sign": "they agree", "spread_eV": 0.07, "spread_as_percent_of_the_mean_size": 9}}, "explaining_quantities": {"about": "These are for the first supercell, and the charges that came out stable, except those whose energy is only an estimate. Each functional relaxes from the last one's structure, and stops once it's predicted to gain under 8 meV more (16 in r²SCAN, after its first step), so distances may be a few hundredths of an Å off its own minimum, or still the last one's. One k-point can split bonds that should be equal, by as much as 6% for a soft centre in a narrow gap, and so a splitting of that size doesn't show a real distortion. A guest's move off its site may be false too. Orbitals are Kohn–Sham ones at the supercell's one k-point, which misses the band edges, and count from that functional's own valence-band top with no correction for the cell's charge, so they aren't transition levels. The nearest atoms needn't all be bonded.", "host_band_edges_on_r²SCAN's_structure_with_the_mean_potentials_aligned": {"r²SCAN": {"valence_band_top_eV": 0.0, "conduction_band_bottom_eV": 1.93}, "HSE06": {"valence_band_top_eV": -0.3, "conduction_band_bottom_eV": 1.98}}, "host_static_permittivity_in_r²SCAN_principal_values": [9.5, 9.5, 9.5], "r²SCAN": {"moments_and_shares": "within VASP's atomic spheres", "nearest_atoms_of_the_replaced_atom_Å": {"Al": [2.37, 2.37, 2.37, 2.37]}, "by_charge": {"+1": {"no_atom_moved_in_this_functional": true, "nearest_atoms_Å": {"Al": [2.43, 2.44, 2.45, 2.45]}, "guest_off_its_site_Å": 0.01, "largest_move_of_a_host_atom_Å": 0.07, "the_cell's_moment_μB": 0, "highest_filled_orbital": {"eV": -0.14, "percent_on_the_guest": 1}, "lowest_empty_orbital": {"eV": 2.41, "percent_on_the_guest": 8}}}}, "HSE06": {"moments_and_shares": "Hirshfeld's and Voronoi's, in our DFT code", "nearest_atoms_of_the_replaced_atom_Å": {"Al": [2.37, 2.37, 2.37, 2.37]}, "by_charge": {"+1": {"no_atom_moved_in_this_functional": true, "nearest_atoms_Å": {"Al": [2.43, 2.44, 2.45, 2.45]}, "guest_off_its_site_Å": 0.01, "largest_move_of_a_host_atom_Å": 0.07, "the_cell's_moment_μB": 0, "highest_filled_orbital": {"eV": -0.19, "percent_on_the_guest": 1}, "lowest_empty_orbital": {"eV": 2.79, "percent_on_the_guest": 3}}}}, "DD-RSH-CAM": {"moments_and_shares": "Hirshfeld's and Voronoi's, in our DFT code", "nearest_atoms_of_the_replaced_atom_Å": {"Al": [2.37, 2.37, 2.37, 2.37]}, "by_charge": {"+1": {"no_atom_moved_in_this_functional": true, "nearest_atoms_Å": {"Al": [2.43, 2.44, 2.45, 2.45]}, "guest_off_its_site_Å": 0.01, "largest_move_of_a_host_atom_Å": 0.07, "the_cell's_moment_μB": 0, "highest_filled_orbital": {"eV": -0.2, "percent_on_the_guest": 1}, "lowest_empty_orbital": {"eV": 3.0, "percent_on_the_guest": 3}}}}}, "structure": {"host": {"relaxed_in": "r²SCAN", "relaxed_by": "our DFT code", "cell": {"a": 5.478}, "sites": [["Al", "4a", 0, 0, 0], ["P", "4c", 0.25, 0.25, 0.25]], "starting_structure": "a measured one from the Crystallography Open Database"}, "defect_in_r²SCAN": {"supercell_vectors_Å": [[-8.218, 0.0, 8.218], [0.0, 8.218, 8.218], [-8.218, 8.218, 0.0]], "the_16_nearest_atoms_from_the_guest_by_charge_Å": {"+1": [["Al", -1.41, -1.4, -1.41], ["Al", 1.41, -1.4, 1.41], ["Al", 1.41, 1.42, -1.41], ["Al", -1.41, 1.42, 1.41], ["P", -2.74, -2.73, 0.01], ["P", 2.74, -2.73, -0.01], ["P", 0.01, -2.73, -2.74], ["P", -0.01, -2.73, 2.74], ["P", -2.74, 0.0, 2.73], ["P", 2.73, 0.0, -2.74], ["P", 2.74, 0.02, 2.74], ["P", -2.74, 0.03, -2.74], ["P", 2.74, 2.75, 0.01], ["P", 0.01, 2.75, 2.74], ["P", -2.74, 2.75, -0.02], ["P", -0.02, 2.75, -2.74]]}}}, "notes": {"on all the methods": ["Charges from +1 to −1 were calculated, in a supercell of 54 atoms whose images lie 11.6 Å apart. There, at one mean-value k-point, away from Γ, VASP relaxed 17 defect structures with PBEsol, and then, with r²SCAN, the best at each charge that the defect held. A relaxation stops, often at its first step in the second functional, once it is predicted to gain under 4 meV more in the first or 8 meV in the second (16 after its first step), and that gain is counted. One that runs out of steps may have up to 50 meV left. The size correction (after Kumagai and Oba) uses a static permittivity of 9.5. Of the structures in PBEsol, 8 began from random distortions, at charges of +1 and 0. Where PBEsol left other forms near the best there, the lowest few were relaxed in r²SCAN too. That stage found no clearly lower state that is counted.", "At a charge of +1, it has 4 Al at 2.44 Å, where P had 4 Al at 2.37 Å.", "At a charge of −1 the extra electrons spread widely from each of the search's usual starting structures that settled in PBEsol, whose conduction band lies too low. So three distorted starting structures were relaxed again at a k-point where that band lies 0.10 eV higher. The lowest structure that kept those electrons localised gave no such state back at the usual k-point, with its atoms held. A DX centre isn't ruled out.", "Only the nearest neighbours are listed, so longer bonds may be left out.", "Every value leaves out spin–orbit coupling, which in r²SCAN narrows the host's gap by 0.02 eV (1%).", "The host was relaxed with its symmetry kept. On a coarser k-mesh that both codes took, VASP's gap with the supercell's PAW files differs from our DFT code's in HSE06 by +0.004 eV (+0.2%), and in DD-RSH-CAM by +0.014 eV (+0.6%).", "DD-RSH-CAM's share of exact exchange comes from the electronic permittivity in r²SCAN, and wasn't made self-consistent. Fitted to the screening in the random-phase approximation on r²SCAN's bands, its inverse range is 1.23 Å⁻¹.", "The search can still miss a lower structure. In 91 settled defects of a random sample, twelve further random starting structures at each charge that they held lowered the least energy at some Fermi level by over 0.1 eV in 11, in r²SCAN's first supercell. The median of those falls was 0.4 eV (17% of the gap), and the largest 1.9 eV. Counting unstable charges too, 27 of 424 states fell by over 0.1 eV. This record's values include no such further random structures.", "To scale any error here, 0.1 eV is 4.4% of this crystal's gap in HSE06. The tests and other runs of ours that the methods' notes cite mostly used earlier builds of the programs."], "on r²SCAN": ["Aligned by the mean electrostatic potential, HSE06's valence-band top lies 0.30 eV below r²SCAN's, and its conduction-band bottom 0.05 eV above r²SCAN's, whose gap is 1.93 eV with the supercell's settings. Unless it is said below, a deep level stays put while those edges move, so its depth changes by that edge's shift.", "With r²SCAN, VASP also relaxed the states that are stable or nearly so in a larger supercell, of 128 atoms whose images lie 15.5 Å apart, and corrected them likewise. That changed their energies by 0.00 eV at +1. The results include those changes, while the structures are the first cell's. Any other charge takes the change of the nearest one that was repeated. Counting from the valence-band top, the first cell alone gave (+1/0) shallow, about 0.05 eV from the conduction-band bottom by a hydrogen-like model.", "The level (+1/0) is shallow: no deeper state of its electron was found by a search that began in PBEsol, and a hydrogen-like model with a calculated band mass of 0.33 free-electron masses binds it by roughly 0.05 eV.", "With the Fermi level at the valence-band top, the formation energy is 4.14 eV at a charge of −1. By these runs that charge is never stable, and in a larger cell the defect may not keep it.", "With the Fermi level less than 1.33 eV above the valence-band top its energy is below zero, so it would form until it had pushed the Fermi level back.", "The chemical potentials rest on energies at 0 K in r²SCAN, by our DFT code, of the elements, the host and any competing phases, each relaxed within its symmetry and searched for lower magnetic states in small cells. Those phases were picked from lists of known and predicted crystals by earlier calculations and learned potentials' estimates, so one may have been missed. Unmeasured cells that seem to be only the host with a little of the guest weren't counted."], "on HSE06": ["Our DFT code then relaxed the perfect cell and three of the defect's structures in HSE06, on the same lattice. The perfect cell's atoms hardly moved. The valence-band top is the perfect cell's highest level, moved by HSE06's step from its k-point to the true top, and the gap of 2.3 eV is HSE06's by our DFT code.", "At each structure's end our DFT code searched for a lower electronic state, with the net spin free. The atoms were held in that search, so it can miss a state that is lower only once they have moved. For the states that count it found none more than 0.03 eV lower.", "With r²SCAN, VASP also relaxed the states that are stable or nearly so in a larger supercell, of 128 atoms whose images lie 15.5 Å apart, and corrected them likewise. That changed their energies by 0.00 eV at +1. HSE06 wasn't run in that cell, and its energies at those charges are given the same changes. Any other charge takes the change of the nearest one that was repeated.", "As the Fermi level rises through the gap, the defect's charge goes from +1 to 0. (+1/0) is shallow: no deeper state of its electron was found, and a hydrogen-like model with a calculated band mass of 0.33 free-electron masses binds it by roughly 0.05 eV. No negative state was found to be stable in the gap.", "Counting from the valence-band top, the study from r²SCAN's energies, in the same gap, has (+1/0) shallow, about 0.05 eV from the conduction-band bottom by a hydrogen-like model.", "In HSE06 some of the charge is in a band at a charge of −1, so that state is left out.", "The defect's own relaxation in HSE06 gained 0.00 eV at +1 and 0.00 eV at 0.", "A shallow level's depth isn't the hybrid's own, since the model takes the mass and permittivity that the study in r²SCAN used."], "on DD-RSH-CAM": ["Our DFT code then relaxed the perfect cell and three of the defect's structures in DD-RSH-CAM, on the same lattice. The perfect cell's atoms hardly moved. The valence-band top is the perfect cell's highest level, moved by DD-RSH-CAM's step from its k-point to the true top, and the gap of 2.5 eV is DD-RSH-CAM's by our DFT code. DD-RSH-CAM's share of exact exchange falls from 100% at short range to 14% at long range, which is the inverse of the crystal's electronic permittivity, and is half way between at 0.4 Å.", "At each structure's end our DFT code searched for a lower electronic state, with the net spin free. The atoms were held in that search, so it can miss a state that is lower only once they have moved. For the states that count it found none more than 0.03 eV lower.", "With r²SCAN, VASP also relaxed the states that are stable or nearly so in a larger supercell, of 128 atoms whose images lie 15.5 Å apart, and corrected them likewise. That changed their energies by 0.00 eV at +1. DD-RSH-CAM wasn't run in that cell, and its energies at those charges are given the same changes. Any other charge takes the change of the nearest one that was repeated.", "As the Fermi level rises through the gap, the defect's charge goes from +1 to 0. (+1/0) is shallow: no deeper state of its electron was found, and a hydrogen-like model with a calculated band mass of 0.33 free-electron masses binds it by roughly 0.05 eV. No negative state was found to be stable in the gap.", "Counting from the valence-band top, the study from r²SCAN's energies, in HSE06's gap of 2.3 eV, has (+1/0) shallow, about 0.05 eV from the conduction-band bottom by a hydrogen-like model.", "In DD-RSH-CAM some of the charge is in a band at a charge of −1, so that state is left out.", "The defect's own relaxation in DD-RSH-CAM gained 0.00 eV at +1 and 0.00 eV at 0.", "A shallow level's depth isn't the hybrid's own, since the model takes the mass and permittivity that the study in r²SCAN used."]}, "run_times": ["HSE06 single point, with a search for lower states, in our DFT code (54 atoms): 66 s on 8 vCPUs (AMD EPYC).", "HSE06 relaxation, with a search for lower states, in our DFT code, 4 runs (54 atoms): 26 to 83 s each on 8 vCPUs (AMD EPYC).", "HSE06 band edges of the host in our DFT code (2 atoms): 4 s on 16 vCPUs (AMD EPYC).", "DD-RSH-CAM single point, with a search for lower states, in our DFT code (54 atoms): 87 s on 8 vCPUs (AMD EPYC).", "DD-RSH-CAM relaxation, with a search for lower states, in our DFT code, 4 runs (54 atoms): 34 to 295 s each on 8 vCPUs (AMD EPYC, Intel Xeon).", "DD-RSH-CAM band edges of the host in our DFT code (2 atoms): 5 s on 16 vCPUs (AMD EPYC).", "HSE06 single point of a reference in our DFT code, 2 runs (4 to 32 atoms): 9 to 44 s each on 8 vCPUs (AMD EPYC).", "r²SCAN single point, with a search for lower states, in our DFT code, 2 runs (54 atoms): 22 to 53 s each on 8 vCPUs (AMD EPYC, Intel Xeon).", "r²SCAN single point of a reference in our DFT code, 2 runs (4 to 32 atoms): 3 to 5 s each on 8 vCPUs (AMD EPYC)."]}